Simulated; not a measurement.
{"formula": "LaNiAs", "space_group": "P6_3/mmc", "property": "orbital make-up of the electronic states", "method": {"name": "r²SCAN, with Löwdin's projections of the states", "program": "our DFT code", "known_error": "In our tests on 61 crystals, our DFT code and VASP agreed within 0.05 eV on a centre and 1 point on a share nine times in ten, but another choice of orbitals often changes a share by 10 to 60% of itself, and typically moves a centre by 0.1 eV, or by 0.3 for an early metal's d and 0.7 for a metal's p."}, "notes": ["Our DFT code projects the states on free atoms' orbitals, made orthogonal by Löwdin's method, and our own script averages over energy, so counts and shares are approximate.", "A shell's centre is the mean energy of the middle 80% of its filled states, over all its element's atoms, and its marks are the means around their 10% and 90% points. Its count includes its share of the bonds, so a formally empty shell has one too.", "Energies are from the Fermi level, and states are counted down to −12 eV, or −17 for La 5d, As 4s and As 4p. A shell may have gaps between its marks, so its centre is a mean and needn't be a level. Weight in a distant band can pull a mark far out, and the centre too.", "Densities of states are of both spins, and are converged to about 5%, except beside narrow peaks and in dips. Those at the Fermi level are averaged over about 0.1 eV, so beside a steep edge they take in its tail.", "The rest of the states lies in shells that aren't named, such as most elements' outer s, or in no orbital, as between the atoms. Most metals' empty p shells aren't projected on, so their neighbours' counts and shares take in part of that weight.", "The d shell of La is wide enough to take in part of the neighbours' states, so its weight in the filled states and at the Fermi level can be too high.", "The f shell of La is empty in the free atom, so its count is mixed in from other states, and its weight in the filled states and at the Fermi level depends much on the projection."], "structure": {"cell": {"a": 4.153, "c": 8.249}, "sites": [["La", "2a", 0, 0, 0], ["Ni", "2c", "1/3", "2/3", 0.25], ["As", "2d", "1/3", "2/3", 0.75]], "relaxed_in": "r²SCAN", "starting_structure": "a calculated one from the Open Quantum Materials Database"}, "values": {"filled_shells": {"La 5d": {"electrons_per_atom": 2.1, "centre_eV": null, "lower_mark_eV": null, "upper_mark_eV": -0.7}, "La 4f": {"electrons_per_atom": 0.2, "centre_eV": -1.85, "lower_mark_eV": -4.8, "upper_mark_eV": -0.5}, "Ni 3d": {"electrons_per_atom": 8.9, "centre_eV": -1.72, "lower_mark_eV": -3.2, "upper_mark_eV": -0.8}, "As 4s": {"electrons_per_atom": 1.5, "centre_eV": -11.23, "lower_mark_eV": -11.6, "upper_mark_eV": -9.6}, "As 4p": {"electrons_per_atom": 3.8, "centre_eV": -3.4, "lower_mark_eV": -5.0, "upper_mark_eV": -1.0}}, "states_at_the_fermi_level_per_eV_per_atom": 0.31, "mean_states_per_eV_per_atom_in_ranges_from_the_fermi_level": {"−1.5 to 0 eV": 0.98, "−0.3 to 0 eV": 0.3, "0 to 0.3 eV": 0.54, "0 to 1.5 eV": 0.45}, "shares_at_the_fermi_level_percent": {"La 5d": 46, "Ni 3d": 25, "As 4p": 14, "La 4f": 4, "the rest": 10}, "states_at_the_fermi_level_per_eV_per_atom_of_its_element": {"La 5d": 0.43, "La 4f": 0.041, "Ni 3d": 0.23, "As 4s": 0.003, "As 4p": 0.13}}, "ground_state": {"method": "r²SCAN", "program": "our DFT code", "energy_above_hull_meV_per_atom": 47, "magnetic_order": "none"}, "notes_on_the_results": {"notes": ["Part of La 5d lies far down, among the s bands, which pull its lower mark down to −8.2 eV, and can pull its centre too, which comes out at −2.76 eV, so neither is given as a value.", "Within 1.5 eV of the Fermi level the density of states, per eV and atom and averaged over about 0.1 eV, is highest (1.95) at the lower end of that range. Within 1.5 eV of the Fermi level it is lowest (0.13) at +1.35 eV."]}, "run_times": {"this_property": ["Our DFT code, r²SCAN single point with density of states (6 atoms, 500 k-points, 2,592-point k-mesh for the density of states): 85 s on 4 vCPUs (Intel Xeon)."]}}